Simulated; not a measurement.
{"formula": "Ti5S8", "space_group": "Pm", "property": "magnetic ground state among collinear orders", "method": {"name": "r²SCAN+rVV10", "program": "dft", "known_error": "On metals with no moment on V to Ni or in an f shell in our tests, it told rightly whether a magnet has a net moment or is an antiferromagnet in 4 of 7, gave moments to 7 of 18 that have no magnetic order, and made weak magnets' moments several times too large. Its competing phases and elements may have used one too. Put on one zero, their energies agreed within 0.13 meV per atom in nine of ten, but about one magnetic run in fifty ended in another state."}, "notes": ["The moments are spins alone, and a site's is that within a sphere whose radius is about 0.4 of its atom's shortest bond.", "A label such as Ti1 counts that element's sites, in the structure's order.", "Without a U, r²SCAN+rVV10 can turn an insulating sulfide or selenide with moments into a metal, as r²SCAN did GaV₄S₈ in our tests, though most such metals had no gap in HSE06 either.", "r²SCAN+rVV10 can give a metal moments that are too large, or that the real one lacks, and can choose the wrong order."], "caution": "Some of these results are doubtful; see the notes after them.", "structure": {"cell": {"a": 5.927, "b": 3.416, "c": 11.743, "beta": 99.18}, "sites": [["Ti", "1a", 0, 0, 0], ["Ti", "1a", 0.0859, 0, 0.2673], ["Ti", "1a", 0.5053, 0, 0.5077], ["Ti", "1b", 0.4862, 0.5, 0.0019], ["Ti", "1b", 1.0026, 0.5, 0.4997], ["S", "1a", 0.2038, 0, 0.6216], ["S", "1a", 0.3668, 0, 0.1296], ["S", "1a", 0.6228, 0, 0.8857], ["S", "1a", 0.7835, 0, 0.3767], ["S", "1b", 0.122, 0.5, 0.8796], ["S", "1b", 0.3051, 0.5, 0.377], ["S", "1b", 0.7089, 0.5, 0.6257], ["S", "1b", 0.8693, 0.5, 0.1319]], "relaxed_in": "r²SCAN+rVV10", "starting_structure": "a calculated one from the Alexandria database"}, "values": {"magnetic_order": "antiferromagnetic", "kind_of_order_is_decided_in_this_method": true, "net_moment_μB_per_formula_unit": 0.0, "site_moments_μB": {"Ti1": [0.04, -0.04], "Ti2": [0.58, -0.58], "Ti3": [0.07, -0.07]}, "list_of_orders": [{"order": "the ground state's order (spins opposed in all of the Ti2–Ti2 pairs at 3.42 Å and none at 5.94 Å)", "energy_meV_per_magnetic_atom": -23}, {"order": "spins opposed in all of the Ti2–Ti2 pairs at 3.42 Å and all at 5.94 Å", "energy_meV_per_magnetic_atom": -2.6}, {"order": "parallel spins (0.2 to 0.5 μB on Ti)", "energy_meV_per_magnetic_atom": 0}]}, "ground_state": {"method": "r²SCAN+rVV10", "program": "dft", "energy_above_hull_meV_per_atom": 41}, "notes_on_the_results": {"notes": ["By their coarse meshes of k-points, the list's energies can be several meV off.", "Another structure of this formula, one from the Materials Project in space group C2/m, lies 37 meV per atom below the crystal.", "Spins are opposed in all of the Ti2–Ti2 pairs at 3.42 Å. The spins form alternating (010) layers, 3.4 Å apart.", "This is the lowest state found from 37 collinear starts. The list's distances and energies, per magnetic atom, are from rougher runs with fewer k-points, on the structure relaxed from parallel spins. With the two compared states relaxed and with the full k-points, this state lies 25 meV per magnetic atom below parallel spins. The list leaves out further states, from +1.8 up. The atoms that count as magnetic here are 1/5 of the Ti."]}}